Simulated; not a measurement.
{"formula": "YPd3Zn9", "space_group": "C2/m", "property": "optical response and colour of a metal", "method": {"name": "r²SCAN", "program": "dft", "known_error": "In our tests on 21 metals, its reflectance near 633 nm missed the measured one by 4 percentage points in the median, but by 19 to 28 in copper, TiN and AuAl₂, and in an earlier test by 38 in VN."}, "notes": ["The spectrum is that of independent particles, without local fields or spin–orbit coupling. The free electrons' damping isn't calculated, but taken as 0.1 eV. The transitions between bands are smeared by 0.1 eV, and their lifetimes, which would smooth peaks and dips, are left out.", "A reflectance is a flat surface's at normal incidence, and the colour is that of its mirror reflection in daylight. They and ε are means over polarisations. The film is free-standing and has that mean ε, and the sunlight is AM1.5G. The sphere is far smaller than the wavelength, and a value for a range is a mean over photon energy.", "The lowest plasmon is taken as the first energy at which ε₁ rises through zero with an ε₂ under 2, or under 5 if that zero is sharp. The strongest peak of energy loss can lie far higher. Over 8 eV ε₁ often grazes zero, so the plasmon can be many eV wide, and another zero could have counted. Its energy hasn't been tested against measurement."], "values": {"unscreened_plasma_energy_of_free_electrons_eV": 4.51, "least_unscreened_plasma_energy_over_polarisations_eV": 4.02, "polarisation_of_plasmon_and_onset": "in the direction in which the crystal conducts best", "lowest_plasmon_eV": 12.52, "interband_onset_eV": null, "reflectance_percent": {"450 nm": 52, "550 nm": 66, "633 nm": 73, "650 nm": 74}, "permittivity_at_633_nm": {"ε1": -13, "ε2": 11}, "interband_ε2": {"0.5 eV": 178, "0.75 eV": 94, "1 eV": 47, "1.25 eV": 29, "1.5 eV": 18, "2 eV": 11, "3 eV": 8.5, "5 eV": 6.3}, "plasmonic_quality_−ε1/ε2_at_633_nm": 1.2, "colour_CIELAB": {"L*": 85, "a*": 0, "b*": 12, "C*": 12}, "sunlight_absorbed_by_an_opaque_piece_percent": 27, "daylight_through_a_10_nm_film_percent": 35, "width_of_hyperbolic_range_eV": 0.0, "absorption_of_a_small_sphere_in_water_um2_per_um3": {"400 to 700 nm": 24, "700 to 1350 nm": 2.9}, "mean_interband_ε2_from_800_to_2500_nm": 65}, "structure": {"cell": {"a": 5.281, "b": 12.386, "c": 6.669, "beta": 111.99}, "sites": [["Y", "2a", 0, 0, 0], ["Pd", "2c", 0, 0, 0.5], ["Pd", "4e", 0.25, 0.25, 0], ["Zn", "2d", 0, 0.5, 0.5], ["Zn", "8j", 0.1032, 0.3915, 0.2164], ["Zn", "8j", 0.1598, 0.1769, 0.3465]], "relaxed_in": "r²SCAN", "starting_structure": "a calculated one from the Alexandria database"}, "ground_state": {"method": "r²SCAN", "program": "dft", "energy_above_hull_meV_per_atom": 49, "magnetic_order": "none"}, "notes_on_the_results": {"notes": ["The free electrons' plasma energy is 4.51 eV (4.9 at 6° from c, 4.6 along b and 4.0 nearly perpendicular to the bc plane). The plasmon is given for light polarised in the direction in which the crystal conducts best. With the transitions between bands, the lowest plasmon lies at 12.52 eV, where that polarisation's ε₁ rises through zero and ε₂, with the free electrons' part, is 1.2.", "Up to 8 eV, the mean ε₂ of the transitions between bands has a local peak of 11 at 3.6 eV. For light polarised in the direction in which the crystal conducts best, the ε₂ of the transitions between bands is already over 1 at 0.3 eV, the lowest energy that is looked at, so no onset is given. A clear window, in which it stays under 1 just above the plasmon, is looked for only where the plasmon lies under 5 eV.", "At 633 nm, by axis, ε is −16 + 9.6i along b, −16 + 9.9i nearly perpendicular to the ab plane and −7.0 + 14i at 6° from a. Depending on the polarisation, the reflectance runs from 60 to 79%, a contrast of 19 points.", "The absorption of a small sphere of it in water has no strong, clear peak between 0.5 and 5 eV, but rises to 84 μm² per μm³ by 5 eV. The sphere's plasmon needs ε₁ near −3.5 and a small ε₂.", "From 3.13 eV to 3.45 eV, ε₁ is negative for one polarisation and positive for another. But to count as hyperbolic it has to be larger in size than ε₂ in both, and no such range is 0.05 eV wide. Within that stretch it comes nearest at 3.28 eV, where ε is −2.3 + 10i at 23° from c and 0.61 + 11i at 45° from a."]}, "run_times": {"this_property": ["r²SCAN single point with independent-particle optics (13 atoms, 375 k-points, 172 bands, k·p interpolation between the k-points): 67 s on 16 vCPUs (AMD EPYC)."]}}